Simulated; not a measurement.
{"reaction": "[Cu(NH₃)₅]²⁺ + NH₃ ⇌ [Cu(NH₃)₆]²⁺", "what": "Binding of NH₃, to give Cu(II) with 6 × ammonia, at a net charge of +2", "ligand": {"name": "ammonia", "as_a_neutral_molecule": "NH₃", "SMILES_without_its_movable_protons,_and_with_its_donors_numbered": "[NH3:1]"}, "about": "An equilibrium in water at 25 °C and infinite dilution, of the sort that decides what wet etches, cleans and polishes dissolve and keep in solution. A complex here has one central atom, and is given in its lowest form found, with whatever number of bound waters that has. Ions and ligands are crossed to fill series, so many of these species would really precipitate, polymerise or react further, or form too slowly to be seen, and none of that is considered.", "series": ["Binding of NH₃, to give M(II) with 6 × ammonia, at a net charge of +2", "Binding of L, with a charge of 0, to give Cu(II) with 6 × L, at a net charge of +2", "Binding of NH₃, to give Cu(II) with n × ammonia, at a net charge of +2"], "method": {"solvent": "There are two models of the water, both inside a continuum. The fuller one gives each solute 12 explicit outer waters, beyond any that are bound to its centre. The other has no outer waters. The continuum has no hydrogen bonds, and hydrates small or highly charged ions too weakly, so without outer waters a reaction that neutralises charge is often too favourable by many powers of ten.", "structures": "The learned potential OrbMol-v2, with a cheap continuum and corrections from DFT, searched the number of bound waters, the donors, the protons' places, the shape and the conformation. The lowest forms were then relaxed in B3LYP-D4 by PySCF, in C-PCM water with SMD's radii, with def2-SVP on H to F, def2-TZVP on heavier atoms (less the main groups' f functions), and diffuse functions on N, chalcogens and halogens. They were ranked by their free energy in ωB97M-V, the main method, less 8 kJ/mol for each bound water, which is our estimate of its gain from outer waters. The lowest was given outer waters, as were any close second and any likely form with one or two more bound waters, which may last only among outer ones. The lowest of those was then taken, by that method and the potential's vibrations, or by DFT's own where those were in doubt. It's used in every method. The model with no outer waters uses the form from which that cluster was begun, which needn't be its own lowest. Except under its clusters, a species is described below as it is with no outer waters.", "outer_waters": "The learned potential searched about 250 arrangements of the outer waters on that form, and B3LYP-D4 relaxed the whole of the likeliest cluster in which the solute keeps its protons and ligands. Its vibrations are from one-sided differences of DFT's forces, less the potential's estimate of their anharmonic error. A solute X has the chemical potential of X(H₂O)₁₂, less that of (H₂O)₁₂ at a twelfth of the liquid's concentration. One minimum so stands for the liquid's many arrangements. Bound waters may come off as it relaxes, which leaves more than 12 outer ones, and those further ones are subtracted at water's own chemical potential. The solute's conformation isn't searched again among the waters, so it may keep an inner hydrogen bond that they would really open. A free ligand, or an ion with only water's ligands, usually has the mean of two or three independent searches. Any CCSD(T) value with outer waters is ωB97M-V's, plus what CCSD(T) changes in the reaction without them, in which each proton is for this counted as H₃O⁺ less H₂O. There is none if a species has another form among the waters.", "free_energies": "All methods share the terms for nuclear motion: a rigid rotor with B3LYP-D4's unscaled harmonic vibrations, from differences of its forces, with Grimme's free-rotor entropy for modes under about 100 cm⁻¹. Small imaginary wavenumbers, which waters' nearly free turns often give, count as real. The terms include the spin's multiplicity and the symmetry number, which for a complex and its clusters is that of its donors on the nearest ideal polyhedron, halved if it's chiral and its ligand isn't. A linear complex has the whole molecule's, if that is larger. Other forms, conformers and orbital degeneracy aren't counted. Solutes are at 1 mol/L, and water is the pure liquid.", "energies": "Final energies are single points by PySCF, in the def2-TZVPD basis with density fitting, in SMD's continuum of water at 25 °C, with SMD18's radii for Br and I and at least 2 Å for each metal. Elements past Kr have def2's scalar-relativistic core potentials, and there is no other relativity, no spin–orbit coupling and no counterpoise correction. The second continuum is C-PCM, with 1.2 times the van der Waals radii (1.32 Å for H, and at least 2.4 Å for metals) and no surface tensions. The values in a vacuum are on the same structures. There most ions with two or more negative charges don't bind their last electrons, which only the basis holds in. Open shells are unrestricted. Several fillings of the centre's open shell were tried where its levels lie close.", "water": "With outer waters, a water molecule's chemical potential is the step from (H₂O)₁₂ to (H₂O)₁₃, by the means of about 16 searches of each. Without them, it's that of one molecule in the continuum, at 55.34 mol/L.", "properties": "Charges, spins and Wiberg's bond orders are of ωB97M-V's orbitals in SMD, in intrinsic atomic orbitals that are built on the free atoms' Hartree–Fock orbitals. The frontier levels are that calculation's too, where the lowest empty one is often a diffuse state, and the dipole is about the centre of mass.", "tests": "Of 464 species that were searched again with twice the starts, 13 came out over 14 kJ/mol lower with outer waters, which is 2.5 powers of ten in a constant, and 13 as much higher. The largest fall was 25 kJ/mol. Of 925 searches of outer waters on ions that had several, 1 ended over 25 kJ/mol above their middle one, or the lower of two. Such a stray is left out, but wouldn't be noticed in a complex with a ligand, which nearly always has only one. In 189 reactions with no outer waters, ωB97M-V/def2-QZVPPD was 2.9 kJ/mol from the main method on average (4.2% of their free energies' mean size). In 189 reactions with no outer waters, ωB97M-V by Psi4 was 0.9 kJ/mol from the main method on average (1.3% of their free energies' mean size).", "runs": "The runs below include those on rival forms, whose warnings needn't apply to the forms that are used."}, "results": [{"model": "with 12 outer waters", "equation": "[Cu(NH₃)₅]²⁺ + NH₃ ⇌ [Cu(NH₃)₆]²⁺", "known_error": "Against 553 binding constants that were measured, or follow from measured constants, ωB97M-V's values with 12 outer waters were 2.5 powers of ten off on average (50% of their mean size), with a mean error of +1.8. The other methods' average misses were: PBE0-D3(BJ) 3.3, r²SCAN-D4 2.9, CCSD(T) 2.5 (on 131). Between like-charged cases that differ only in the ion or the ligand, the 2741 changes were off by 67% of their measured mean size, and 92% of the 1754 of a power of ten or more had the right sign. Within one oxidation state, the 2708 changes were off by 67% of their measured mean size, and 92% of the 1736 of a power of ten or more had the right sign. The check of ωB97M-V, whose marks were 2 powers of ten, 50% and 85%, was missed. For the 270 with a ligand that we class, like this one, as binding by one donor, the mean error was +0.3, with a standard deviation of 1.9. For the 78 with this case's charges, the mean error was +2.4, with a standard deviation of 1.8. For the 59 with this ion, the mean error was +2.8, with a standard deviation of 2.0. For the 23 with this ligand, the mean error was +1.3, with a standard deviation of 1.1.", "scatter": "Independent searches of one solute's outer waters scatter by about 6 kJ/mol, which here is a standard deviation of about 1.5 in the value.", "log₁₀ K of binding": {"ωB97M-V": -1.9, "PBE0-D3(BJ)": -3.2, "r²SCAN-D4": -3.0}, "agreement": "The 3 methods agree in sign, and span 1.3, or 68% of ωB97M-V's value. They share the structures and the model of the water, whose errors aren't in that spread."}, {"model": "with no outer waters", "equation": "[Cu(NH₃)₅]²⁺ + NH₃ ⇌ [Cu(NH₃)₆]²⁺", "known_error": "Against 553 binding constants that were measured, or follow from measured constants, ωB97M-V's values with no outer waters were 9.3 powers of ten off on average (185% of their mean size), with a mean error of +9.3. The other methods' average misses were: PBE0-D3(BJ) 10.0, r²SCAN-D4 10.1, LC-ωPBE-D3(BJ) 10.4, CCSD(T) 9.1 (on 188). Between like-charged cases that differ only in the ion or the ligand, the 2741 changes were off by 121% of their measured mean size, and 93% of the 1754 of a power of ten or more had the right sign. Within one oxidation state, the 2708 changes were off by 120% of their measured mean size, and 93% of the 1736 of a power of ten or more had the right sign. The check of ωB97M-V, whose marks were 2 powers of ten, 50% and 85%, was missed. For the 270 with a ligand that we class, like this one, as binding by one donor, the mean error was +6.9, with a standard deviation of 5.1. For the 78 with this case's charges, the mean error was +4.3, with a standard deviation of 3.5. For the 59 with this ion, the mean error was +9.6, with a standard deviation of 5.4. For the 23 with this ligand, the mean error was +3.0, with a standard deviation of 1.5.", "log₁₀ K of binding": {"ωB97M-V": -1.9, "PBE0-D3(BJ)": -2.1, "r²SCAN-D4": -2.4, "LC-ωPBE-D3(BJ)": -2.7}, "agreement": "The 4 methods agree in sign, and span 0.8, or 42% of ωB97M-V's value. They share the structures and the model of the water, whose errors aren't in that spread.", "in_another_continuum": {"ωB97M-V in C-PCM": -1.8}}], "free_energy's_parts_kJ_per_mol": {"ωB97M-V energy in a vacuum": -69.6, "ωB97M-V SMD solvation": 49.9, "B3LYP-D4 nuclear motion, with spin and symmetry": 30.8, "total with no outer waters": 11.1, "ωB97M-V change to the model with outer waters": -0.1, "total with 12 outer waters": 11.0}, "species": [{"species": "[Cu(NH₃)₅]²⁺", "spin": "doublet", "spins_tried": ["doublet"], "ωB97M-V_⟨S²⟩": 0.752, "coordination_number": 5, "shape": "square pyramidal", "bonds_to_the_centre": [{"donor": "NH₃", "B3LYP-D4_lengths_Å": [2.066, 2.066, 2.07, 2.071, 2.256], "ωB97M-V_bond_orders": [0.23, 0.23, 0.23, 0.22, 0.09]}], "ωB97M-V_charges_e": {"Cu": 1.36, "NH₃, on average": 0.13}, "ωB97M-V_spin_on_the_centre": 0.69, "most_positive_proton": {"on": "N", "ωB97M-V_charge_e": 0.338, "B3LYP-D4_bond_length_Å": 1.024}, "ωB97M-V_levels_eV": {"highest filled": -9.702, "lowest empty": -0.147}, "ωB97M-V_dipole_D": 0.15, "ωB97M-V_SMD_solvation_energy_kJ_per_mol": -813.2, "B3LYP-D4_zero_point_energy_kJ_per_mol": 500.1, "B3LYP-D4_symmetric_stretch_of_the_bonds_to_the_centre_cm⁻¹": 389, "symmetry_number": 4, "searched": {"relaxations by the learned potential": 440, "constitutions ranked by DFT": 3, "forms that DFT began to relax": 8}}, {"species": "NH₃", "spin": "singlet", "most_positive_proton": {"on": "N", "ωB97M-V_charge_e": 0.304, "B3LYP-D4_bond_length_Å": 1.023}, "ωB97M-V_most_negative_donor's_charge_e": -0.91, "ωB97M-V_levels_eV": {"highest filled": -10.225, "lowest empty": 1.528}, "ωB97M-V_dipole_D": 2.06, "ωB97M-V_SMD_solvation_energy_kJ_per_mol": -13.8, "B3LYP-D4_zero_point_energy_kJ_per_mol": 88.7, "symmetry_number": 3, "searched": {"relaxations by the learned potential": 88, "constitutions ranked by DFT": 1, "forms that DFT began to relax": 1}, "its_clusters_with_outer_waters": [{"hydrogen_bonds_given_to_the_outer_waters": 0, "hydrogen_bonds_taken_from_them": 1, "ωB97M-V_charge_on_them_e": -0.11, "ωB97M-V_chemical_potential_less_that_with_no_outer_waters_kJ_per_mol": 13.4}, {"hydrogen_bonds_given_to_the_outer_waters": 0, "hydrogen_bonds_taken_from_them": 1, "ωB97M-V_charge_on_them_e": -0.12, "ωB97M-V_chemical_potential_less_that_with_no_outer_waters_kJ_per_mol": 7.4}, {"hydrogen_bonds_given_to_the_outer_waters": 1, "hydrogen_bonds_taken_from_them": 1, "ωB97M-V_charge_on_them_e": -0.1, "ωB97M-V_chemical_potential_less_that_with_no_outer_waters_kJ_per_mol": 12.0}]}, {"species": "[Cu(NH₃)₆]²⁺", "spin": "doublet", "spins_tried": ["doublet"], "ωB97M-V_⟨S²⟩": 0.752, "coordination_number": 6, "shape": "octahedral", "bonds_to_the_centre": [{"donor": "NH₃", "B3LYP-D4_lengths_Å": [2.079, 2.08, 2.08, 2.081, 2.474, 2.483], "ωB97M-V_bond_orders": [0.21, 0.21, 0.21, 0.21, 0.07, 0.07]}], "ωB97M-V_charges_e": {"Cu": 1.36, "NH₃, on average": 0.11}, "ωB97M-V_spin_on_the_centre": 0.72, "most_positive_proton": {"on": "N", "ωB97M-V_charge_e": 0.333, "B3LYP-D4_bond_length_Å": 1.023}, "ωB97M-V_levels_eV": {"highest filled": -9.245, "lowest empty": 0.164}, "ωB97M-V_dipole_D": 0.18, "ωB97M-V_SMD_solvation_energy_kJ_per_mol": -777.2, "B3LYP-D4_zero_point_energy_kJ_per_mol": 591.0, "symmetry_number": 24, "searched": {"relaxations by the learned potential": 528, "constitutions ranked by DFT": 3, "forms that DFT began to relax": 4}, "B3LYP-D4_harmonic_wavenumbers_cm⁻¹": "33i 8 16 24 34 64 87 90 105 112 121 125 160 186 193 196 221 234 295 299 310 314 371 374 376 544 570 578 578 616 617 627 662 1082 1085 1187 1197 1200 1211 1584 1586 1587 1590 1591 1592 1593 1593 1593 1594 1595 1601 3453 3454 3455 3456 3456 3458 3571 3572 3572 3572 3572 3573 3573 3575 3575 3575 3576 3576", "B3LYP-D4_atoms_Å": "Cu 0.000 0.000 0.000; N 0.012 -1.124 -1.748; H 0.083 -2.125 -1.548; H 0.810 -0.880 -2.340; H -0.830 -0.998 -2.315; N -1.517 1.226 -0.721; H -1.768 1.036 -1.694; H -1.250 2.212 -0.673; H -2.371 1.119 -0.168; N -1.717 -1.557 0.890; H -2.253 -1.167 1.668; H -2.398 -1.810 0.170; H -1.317 -2.436 1.227; N 1.519 -1.184 0.785; H 1.238 -1.593 1.680; H 2.362 -0.633 0.959; H 1.791 -1.961 0.178; N 0.012 1.086 1.775; H 0.964 1.272 2.099; H -0.463 0.573 2.521; H -0.453 1.993 1.693; N 1.661 1.549 -0.982; H 1.812 2.372 -0.394; H 2.579 1.121 -1.118; H 1.368 1.899 -1.896", "its_clusters_with_outer_waters": [{"hydrogen_bonds_given_to_the_outer_waters": 4, "hydrogen_bonds_taken_from_them": 0, "ωB97M-V_charge_on_them_e": 0.14, "B3LYP-D4_bonds_to_the_centre_Å": {"NH₃": [2.062, 2.069, 2.078, 2.083, 2.48, 2.535]}, "ωB97M-V_chemical_potential_less_that_with_no_outer_waters_kJ_per_mol": 19.0}], "the_first_cluster's_B3LYP-D4_atoms_Å": "Cu 0.000 0.000 0.000; N 0.086 -1.510 -1.433; H 0.677 -2.294 -1.146; H 0.467 -1.155 -2.313; H -0.837 -1.898 -1.640; N -1.835 0.617 -0.730; H -2.307 -0.095 -1.290; H -1.742 1.456 -1.312; H -2.458 0.861 0.048; N -1.180 -1.548 1.536; H -0.513 -2.033 2.139; H -1.824 -1.050 2.154; H -1.730 -2.265 1.060; N 1.865 -0.563 0.724; H 1.785 -1.144 1.566; H 2.428 0.252 0.974; H 2.406 -1.092 0.038; N -0.063 1.513 1.400; H 0.859 1.910 1.586; H -0.432 1.179 2.290; H -0.659 2.290 1.108; N 1.234 1.578 -1.553; H 1.394 2.463 -1.069; H 2.154 1.230 -1.830; H 0.737 1.806 -2.416; O 2.168 3.538 2.146; H 1.374 4.123 2.118; H 2.931 4.131 2.204; O -2.188 3.978 0.599; H -2.663 3.189 0.953; H -1.975 3.770 -0.338; O -3.368 1.720 1.673; H -4.327 1.759 1.797; H -2.984 1.637 2.588; O 3.717 -0.343 3.833; H 3.007 -1.008 3.644; H 4.195 -0.241 2.997; O 1.565 -1.987 3.399; H 1.573 -2.828 3.910; H 0.921 -1.395 3.852; O 1.970 1.772 4.298; H 2.042 2.396 3.539; H 2.668 1.093 4.140; O -0.043 -0.051 4.565; H 0.636 0.668 4.462; H -0.081 -0.220 5.519; O -0.215 4.910 2.172; H -0.931 4.584 1.561; H -0.262 5.877 2.152; O -2.287 1.570 4.145; H -1.604 0.872 4.259; H -1.775 2.398 4.312; O -0.587 3.709 4.629; H 0.235 3.214 4.778; H -0.447 4.172 3.769; O 1.598 -4.369 4.838; H 2.468 -4.570 5.219; H 1.386 -5.146 4.296; O -1.579 3.398 -2.073; H -0.717 3.734 -2.365; H -2.217 3.791 -2.688"}], "run_times": ["a search by a learned potential (OrbMol-v2, with a cheap continuum), with single points by B3LYP-D4 in C-PCM water in PySCF, 2 runs (21 to 28 atoms): 182 to 362 s each on 16 vCPUs (AMD EPYC).", "relaxation of the likeliest forms by B3LYP-D4 in C-PCM water, in PySCF, 3 runs (21 to 25 atoms): 358 to 580 s each on 8 vCPUs (AMD EPYC).", "a search by a learned potential (OrbMol-v2, with a cheap continuum), with single points and forces by B3LYP-D4 in C-PCM water in PySCF, 2 runs (24 to 28 atoms): 125 to 278 s each on 16 vCPUs (AMD EPYC, Intel Xeon).", "a search by a learned potential (OrbMol-v2, with a cheap continuum), with single points by B3LYP-D4 in C-PCM water in PySCF, 2 runs (3 to 4 atoms): 18 to 19 s each on 8 vCPUs (AMD EPYC, Intel Xeon).", "relaxation of the likeliest forms by B3LYP-D4 in C-PCM water, in PySCF, 2 runs (3 to 4 atoms): 17 to 23 s each on 4 vCPUs (AMD EPYC).", "vibrations by B3LYP-D4 in C-PCM water, in PySCF, 2 runs (3 to 4 atoms): 5 to 7 s each on 4 vCPUs (AMD EPYC).", "def2-TZVPD single points in PySCF, in four functionals in SMD water, and in ωB97M-V also in C-PCM and a vacuum, 7 runs (3 to 25 atoms): 11 to 760 s each on 4 vCPUs (AMD EPYC).", "vibrations by B3LYP-D4 in C-PCM water, in PySCF, 2 runs (21 to 25 atoms): 702 to 711 s each on 16 vCPUs (AMD EPYC, Intel Xeon).", "a search for forms with more bound waters by a learned potential (OrbMol-v2, with a cheap continuum), with single points by B3LYP-D4 in C-PCM water in PySCF (24 atoms): 60 s on 8 vCPUs (AMD EPYC).", "a search of outer waters by a learned potential (OrbMol-v2, with a cheap continuum), 6 runs (40 to 61 atoms): 514 to 1,089 s each on 32 vCPUs (AMD EPYC, Intel Xeon).", "relaxation with outer waters by B3LYP-D4 in C-PCM water, in PySCF, 6 runs (40 to 61 atoms): 252 to 1,909 s each on 16 vCPUs (AMD EPYC, Intel Xeon).", "def2-TZVPD single points in PySCF, in three functionals in SMD water, 3 runs (57 to 61 atoms): 1,249 to 1,957 s each on 16 vCPUs (AMD EPYC, Intel Xeon).", "vibrations with outer waters by B3LYP-D4 in C-PCM water, in PySCF, 11 runs (40 to 61 atoms): 763 to 2,731 s each on 32 vCPUs (AMD EPYC, Intel Xeon).", "def2-TZVPD single points in PySCF, in three functionals in SMD water, 3 runs (40 atoms): 663 to 699 s each on 8 vCPUs (AMD EPYC)."]}